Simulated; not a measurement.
{"formula": "Ca3Al2N4", "space_group": "C2/c", "property": "point defect", "of": {"defect": "La on Ca's site", "site": ["Ca", "8f", 0.1157, 0.362, 0.546]}, "method": {"name": "HSE06 supercell at one k-point, with the atoms held where r²SCAN left them after a search in PBEsol, and corrected for its size", "program": "VASP 6.6.1, with our DFT code for the band gap and the permittivities, and pydefect 0.10.1 for the correction", "known_error": "Twenty donors' levels were 0.13 eV from measured ones on average, but the eight deeper than 0.1 eV were 0.3 off and the worst 1.2."}, "notes": ["Where La has a partly filled d or f shell, its levels are less sure, since its structures and spins are r²SCAN's, and a hybrid too can misplace such a shell.", "Only the nearest neighbours are listed, so longer bonds may be left out.", "The remaining notes are on the crystal's structure and ground state.", "The gap in r²SCAN is typically 20 to 30% too narrow, by our tests."], "caution": "Some of these results are doubtful; see the notes after them.", "structure": {"cell": {"a": 10.553, "b": 8.23, "c": 5.495, "beta": 92.14}, "sites": [["Ca", "4e", 0, 0.1014, 0.25], ["Ca", "8f", 0.1157, 0.362, 0.546], ["Al", "8f", 0.2047, 0.1187, 0.912], ["N", "8f", 0.1221, 0.319, 0.0194], ["N", "8f", 0.1632, 0.0734, 0.5817]], "relaxed_in": "r²SCAN", "starting_structure": "a measured one from the Crystallography Open Database"}, "values": {"host_band_gap_eV": 3.75, "stable_charges": null, "transition_levels": [{"charges": "+1/0", "above_valence_band_eV": null, "below_conduction_band_eV": null}, {"charges": "0/-1", "above_valence_band_eV": null, "below_conduction_band_eV": null}]}, "ground_state": {"method": "r²SCAN", "program": "our DFT code", "energy_above_hull_meV_per_atom": 0, "magnetic_order": "none"}, "notes_on_the_results": {"notes": ["Charges from +1 to −1 were calculated, in a supercell of 72 atoms whose images lie 9.9 Å apart. There, at one mean-value k-point, away from Γ, VASP relaxed ten defect structures with PBEsol, and then, with r²SCAN, the best at each charge that the defect held. A relaxation stops, often at its first step in the second functional, once it is predicted to gain under 4 meV more in the first or 8 meV in the second, and that gain is counted. One that runs out of steps may have up to 50 meV left. The size correction (after Kumagai and Oba) uses a static permittivity of 15 to 20 by axis. Of two sites it is on the one that is lowest at a charge of +1, by 0.50 eV in PBEsol. Its other charges were started only there, and on another site its levels may differ.", "VASP then ran HSE06 on four of the defect's structures and on the perfect cell, with the atoms held. Those are the states that were stable in r²SCAN or might become so, and the hybrid hasn't tested any other charge. The valence-band top is the perfect cell's highest level, moved by r²SCAN's step from its k-point to the true top, and the gap of 3.7 eV is HSE06's by our DFT code.", "The study in r²SCAN has these doubts. At a charge of 0 the electron settles on La, whose empty 4f levels r²SCAN puts too low, so that charge's energy and levels aren't settled. The energy at a charge of −1 turns on whether one of its orbitals shifts with a band edge from r²SCAN to HSE06, so neither that nor its levels are settled. Whether a charge more negative than 0 is stable isn't known, since that turns on an energy that this method can't give. The hybrid ran only on its structures, so a level beside a charge of 0 isn't settled here either.", "As the Fermi level rises through the gap, the defect's charge seems to go from +1 to 0, then −1. (+1/0) isn't settled, and came out 3.25 eV above the valence-band top and 0.50 eV below the conduction-band bottom. (0/−1) isn't settled, and came out 3.72 eV above the valence-band top and 0.03 eV below the conduction-band bottom.", "Counting from the valence-band top, the study from r²SCAN's energies, in the same gap, has (+1/0) at 3.14 eV; (0/−1) unsettled at 3.68 eV. That study's energy at a charge of 0 isn't plain r²SCAN's, whose self-interaction tends to spread a carrier. The trapped electron's energy is taken from its orbital, as calculated in the same structure without that carrier. Not all of that study's levels are settled.", "At a charge of +1, it has 6 N at 2.47 to 2.93 Å, 2 Al at 2.90 to 3.03 Å and 1 Ca at 3.05 Å, where Ca had 6 N at 2.43 to 2.92 Å, 2 Al at 2.84 to 2.97 Å and 1 Ca at 2.93 Å. At a charge of 0, with one unpaired electron and 42% of the atoms' spin on one La, it has 6 N at 2.51 to 2.92 Å, 2 Al at 2.93 to 3.06 Å and 1 Ca at 3.03 Å, where Ca had 6 N at 2.43 to 2.92 Å, 2 Al at 2.84 to 2.97 Å and 1 Ca at 2.93 Å. At a charge of −1, it has 6 N at 2.55 to 2.94 Å, 2 Al at 2.94 to 3.07 Å and 1 Ca at 3.01 Å, where Ca had 6 N at 2.43 to 2.92 Å, 2 Al at 2.84 to 2.97 Å and 1 Ca at 2.93 Å.", "With self-interaction taken out, the study in r²SCAN traps an electron 0.61 eV from the conduction-band bottom, at a charge of 0. Methods can differ by half an eV or more on such a carrier, even on one structure.", "HSE06 often makes so wide a gap too narrow, by a few tenths of an eV or, in the widest, by over 2 eV, so levels may lie further from one edge or both than is given, and one just inside the true gap may be missed.", "Another form of this crystal is 5 meV per atom lower, so this one may be unstable to a distortion that this supercell can't hold."]}, "run_times": {"this_property": ["Our DFT code, r²SCAN single point (18 atoms, 48 k-points): 7 s on 4 vCPUs (AMD EPYC).", "Our DFT code, HSE06 single point with band energies (18 atoms, 50 k-points, bands at 2 k-points): 86 s on 16 vCPUs (AMD EPYC).", "Our DFT code, r²SCAN single point with band energies (18 atoms, 90 k-points, bands at 4 k-points): 13 s on 4 vCPUs (AMD EPYC).", "Our DFT code, r²SCAN DFPT Γ-point phonons, permittivity and Born charges with their ground state (18 atoms, 72 k-points, further k-points of its own for the field's response): 33 s on 16 vCPUs (AMD EPYC).", "pydefect, finite-size charge corrections, 18 runs: 2 to 3 s each on 4 vCPUs, summing to 42 s.", "Its runs, timed or not, include those on the perfect crystal, and the semilocal search for the defect's structures."]}}